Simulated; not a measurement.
{"formula": "LaPdSi", "space_group": "I4_1md", "property": "phonon-limited electrical resistivity", "method": {"name": "Harmonic phonons and their coupling to the electrons by linear response in r²SCAN, without spin–orbit coupling, and then the Boltzmann equation, whose result our own script scales to the converged plasma energy", "program": "dft", "known_error": "In our tests it gave 0.35 to 1.6 times the measured resistivities of 37 compounds, and typically 0.85 times."}, "notes": ["The mesh of phonons stands for a supercell 12 Å wide. The electrons' smearing of 0.4 eV, with which the phonons were calculated, can hide a weak charge-density wave. For the sums over the Fermi surface, the phonons and their coupling were interpolated onto a much denser mesh.", "The resistivity that is given without an axis is the inverse of the conductivity's mean over directions, the mean free path is a mean too, and the plasma energy a root mean square.", "In our tests on 20 superconductors, λ in r²SCAN was typically 1.5 times the value inferred from experiment."], "caution": "Some of these results are doubtful; see the notes after them.", "values": {"resistivity_300K_microohm_cm": 82, "resistivity_by_axis_300K_microohm_cm": {"a": 73, "c": 110}, "resistivity_rise_300K_percent_per_K": 0.36, "resistivity_77K_microohm_cm": 14, "resistivity_of_8nm_wire_along_best_of_three_axes_300K_microohm_cm": 88, "current_weighted_mean_free_path_300K_nm": 3.1, "drude_lifetime_300K_fs": 6.2, "electronic_thermal_conductivity_by_wiedemann_franz_300K_W_per_m_K": 8.9, "plasma_energy_eV": 3.1, "plasma_energy_by_axis_eV": {"a": 3.4, "c": 2.6}, "root_mean_square_fermi_speed_1e6_m_per_s": 0.37, "states_of_both_spins_at_fermi_level_per_eV_per_atom": 0.61, "electron_phonon_coupling_lambda": 0.71, "transport_electron_phonon_coupling": 0.75, "phonon_energy_below_which_half_of_the_transport_coupling_lies_meV": 13, "phonon_energy_below_which_half_of_the_resistivity_at_77K_lies_meV": 11}, "structure": {"cell": {"a": 4.274, "c": 14.72}, "sites": [["La", "4a", 0, 0, 0], ["Pd", "4a", 0, 0, 0.4134], ["Si", "4a", 0, 0, 0.581]], "relaxed_in": "r²SCAN", "starting_structure": "a calculated one from the Alexandria database"}, "ground_state": {"method": "r²SCAN", "program": "dft", "energy_above_hull_meV_per_atom": 0, "magnetic_order": "none"}, "notes_on_the_results": {"notes": ["The density of states is averaged over much less than 0.1 eV, and a mean over that range differs from it.", "In μΩ cm, the resistivity is 1207 times the transport coupling, λ_tr, over the square of the plasma energy in eV, times 0.96 for how fully 300 K excites the phonons, and times 0.91 for the rest: the current favours the states that scatter least, and the bands change within kT of the Fermi level. The rise with temperature and the value at 77 K are by Ziman's formula, which at 77 K lay 10 to 80% above the full Boltzmann equation in our tests.", "The wire is a square one along a, the best of three directions at right angles, whose walls scatter every electron diffusely. Wires in other directions may differ: in our two tests on cubic metals, they gave up to 7% more in NiAl, and about twice as much in ReO₃.", "The mean free path isn't scaled to the converged plasma energy, and its convergence with the mesh for the Fermi surface wasn't checked. With an eighth of the points on the mesh for the Fermi surface, the resistivity comes out within 1%, and the wire's differs by 1%. The full mesh's density of states is within 3% of the converged one. The phonons' own mesh wasn't refined. The phonons were calculated directly at none of the wavevectors that would double the primitive cell, so an instability there could be missed."]}, "run_times": {"this_property": ["r²SCAN single point, 2 runs (6 atoms): 6 s (64 k-points) and 33 s (800 k-points) on 4 vCPUs (Intel Xeon).", "r²SCAN relaxation (6 atoms, 288 k-points, 3 steps): 15 s on 4 vCPUs (Intel Xeon).", "r²SCAN DFPT electron–phonon coupling with its ground state, Boltzmann resistivity and Eliashberg equations (6 atoms, 243 k-points, 9-point q-mesh, 9,000-point fine k- and q-mesh): 53 min on 16 vCPUs (Intel Xeon).", "Together these used 14 vCPU-hours."]}}